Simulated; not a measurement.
{"formula": "Mg2CdTe3", "space_group": "Cc", "property": "point defect", "of": {"defect": "Cd on Te's site", "site": ["Te", "4a", 0.3733, 0.0853, 0.122]}, "method": {"name": "DD-RSH-CAM supercell at one k-point, with the atoms held where r²SCAN+rVV10 left them after a search in PBEsol, and corrected for its size", "program": "VASP 6.6.1, with our DFT code for the band gap and the permittivities, and pydefect 0.10.1 for the correction", "known_error": "This sort of defect wasn't checked systematically, but donors' levels deeper than 0.1 eV were 0.4 eV from measured ones on average, and anion vacancies' 0.2 eV."}, "notes": ["Charges from +2 to −4 were calculated, in a supercell of 48 atoms whose images lie 12.1 Å apart. There, at one mean-value k-point, away from Γ, VASP relaxed 22 defect structures with PBEsol, and then, with r²SCAN+rVV10, the best at each charge that the defect held. A relaxation stops, often at its first step in the second functional, once it is predicted to gain under 4 meV more in the first or 8 meV in the second, and that gain is counted. One that runs out of steps may have up to 50 meV left. The size correction (after Kumagai and Oba) uses a static permittivity of 8.1 to 8.2 by axis. Of two sites it is on the one that is lowest at a charge of −4, by 0.62 eV in PBEsol. Its other charges were started only there, and on another site its levels may differ.", "VASP then ran DD-RSH-CAM on seven of the defect's structures and on the perfect cell, with the atoms held. Those are the states that were stable in r²SCAN or might become so, and the hybrid hasn't tested any other charge. The valence-band top is the perfect cell's highest level, moved by r²SCAN's step from its k-point to the true top, and the gap of 3.3 eV is DD-RSH-CAM's by our DFT code. These values leave out spin–orbit coupling, which narrows the ground state's gap by 0.26 eV. DD-RSH-CAM's share of exact exchange falls from 100% at short range to 18% at long range, which is the inverse of the crystal's electronic permittivity, and is half way between at 0.4 Å.", "Only the nearest neighbours are listed, so longer bonds may be left out.", "The remaining notes are on the crystal's structure and ground state.", "The gap in r²SCAN+rVV10 is typically 20 to 30% too narrow, by our tests.", "With spin–orbit coupling a gap in r²SCAN+rVV10 is usually too narrow, so it needn't be nearer the real one than the gap without."], "caution": "Some of these results are doubtful; see the notes after them.", "values": {"host_band_gap_eV": 3.3, "stable_charges": [2, 1, 0, -1, -2], "transition_levels": [{"charges": "+2/+1", "above_valence_band_eV": 1.7, "below_conduction_band_eV": 1.6}, {"charges": "+1/0", "above_valence_band_eV": 1.78, "below_conduction_band_eV": 1.52}, {"charges": "0/-1", "above_valence_band_eV": 2.64, "below_conduction_band_eV": 0.66}, {"charges": "-1/-2", "above_valence_band_eV": 3.16, "below_conduction_band_eV": 0.14}]}, "structure": {"cell": {"a": 7.914, "b": 13.713, "c": 7.921, "beta": 109.45}, "sites": [["Mg", "4a", 0, 0.0831, 0], ["Mg", "4a", 0.0017, 0.2495, 0.5001], ["Cd", "4a", 0.0016, 0.4161, 1.0007], ["Te", "4a", 0.3733, 0.0853, 0.122], ["Te", "4a", 0.3748, 0.2524, 0.6272], ["Te", "4a", 0.3806, 0.4166, 0.1272]], "relaxed_in": "r²SCAN+rVV10", "starting_structure": "a calculated one from the Alexandria database"}, "ground_state": {"method": "r²SCAN+rVV10", "program": "our DFT code", "energy_above_hull_meV_per_atom": 2, "magnetic_order": "none"}, "notes_on_the_results": {"notes": ["As the Fermi level rises through the gap, the defect's charge goes from +2 to +1, then 0, then −1, then −2. (+2/+1) lies 1.70 eV above the valence-band top and 1.60 eV below the conduction-band bottom. (+1/0) lies 1.78 eV above the valence-band top and 1.52 eV below the conduction-band bottom. (0/−1) lies 2.64 eV above the valence-band top and 0.66 eV below the conduction-band bottom. (−1/−2) lies 3.16 eV above the valence-band top and 0.14 eV below the conduction-band bottom.", "Counting from the valence-band top, the study from r²SCAN+rVV10's energies, in HSE06's gap of 2.7 eV, has (+2/+1) at 1.23 eV; (+1/0) at 1.25 eV; (0/−1) unsettled at 2.25 eV. That puts (+2/+1) 1.48 eV and (+1/0) 1.46 eV below HSE06's conduction-band bottom. That study's energy at a charge of −1 isn't plain r²SCAN's, whose self-interaction tends to spread a carrier. The trapped hole's energy is taken from its orbital, as calculated in the same structure without that carrier.", "At a charge of −2, it has 2 Mg at 2.63 to 2.76 Å and 2 Cd at 2.63 to 2.79 Å, where Te had 2 Mg at 2.78 Å and 2 Cd at 2.83 Å, and lies 0.7 Å off the site, and one Cd atom has moved 1.2 Å off its site. At a charge of −1, with one unpaired electron and 58% of the atoms' spin on two Cd and one Mg, it has 2 Mg at 2.72 to 2.96 Å and 2 Cd at 2.72 to 2.83 Å, where Te had 2 Mg at 2.78 Å and 2 Cd at 2.83 Å, and lies 0.6 Å off the site, and one Cd atom has moved 1.2 Å off its site. At a charge of 0, it has 2 Mg at 2.81 to 2.90 Å and 2 Cd at 2.85 to 2.92 Å, where Te had 2 Mg at 2.78 Å and 2 Cd at 2.83 Å, and lies 0.4 Å off the site, and one Cd atom has moved 1.1 Å off its site. At a charge of +1, with one unpaired electron and 52% of the atoms' spin on two Cd, it has 2 Cd at 2.82 to 3.21 Å and 2 Mg at 2.90 to 3.34 Å, where Te had 2 Mg at 2.78 Å and 2 Cd at 2.83 Å. At a charge of +2, it has 1 Cd at 3.05 Å, 2 Mg at 3.09 Å and 3 Te at 3.38 to 3.44 Å, where Te had 2 Mg at 2.78 Å and 2 Cd at 2.83 Å (of which 1 Cd is now 5.09 Å away), and lies 1.6 Å off the site.", "With self-interaction taken out, the study in r²SCAN traps a hole 2.78 eV from the valence-band top, at a charge of −1. Methods can differ by half an eV or more on such a carrier, even on one structure.", "It didn't settle on every site, so a lower one may have been missed. That near the conduction-band bottom, and at so high a charge, (−1/−2) may not lie in the gap at all, given the error of the correction for the cell's size.", "The charge +1 is stable by only 0.04 eV, which is within this method's error, so it may not be stable at all."]}, "run_times": {"this_property": ["Our DFT code, r²SCAN DFPT permittivity and Born charges with their ground state (12 atoms, 36 k-points, further k-points of its own for the field's response): 88 s on 16 vCPUs (AMD EPYC).", "Our DFT code, RPA@r²SCAN dielectric matrix at one q-point with its ground state (12 atoms, 1 k-point, 1,691 empty bands, 150 eV screening cutoff): 46 s on 16 vCPUs (AMD EPYC).", "Our DFT code, DD-RSH-CAM single point (12 atoms, 3×3×3 k-mesh): 2.1 min on 16 vCPUs (AMD EPYC).", "Our DFT code, DD-RSH-CAM's screened stand-in single point with band energies (12 atoms, 3×3×3 k-mesh, bands at 1 k-point): 2.9 min on 16 vCPUs (AMD EPYC).", "Our DFT code, r²SCAN single point, 2 runs (12 atoms): 36 s (3×3×3 k-mesh) and 56 s (96 k-points) on 4 vCPUs (Intel Xeon Platinum 8488C).", "Our DFT code, r²SCAN single point with band energies, 3 runs (12 atoms): from 12 s (3×3×3 k-mesh, bands at 5 k-points) to 37 s (3×3×3 k-mesh, bands at 80 k-points) on 4 vCPUs (AMD EPYC), summing to 81 s.", "Our DFT code, HSE06 single point with band energies (12 atoms, 3×3×3 k-mesh, bands at 1 k-point): 86 s on 16 vCPUs (AMD EPYC).", "Our DFT code, r²SCAN DFPT Γ-point phonons, permittivity and Born charges with their ground state (12 atoms, 36 k-points, further k-points of its own for the field's response): 77 s on 16 vCPUs (AMD EPYC).", "pydefect, finite-size charge corrections, 35 runs: 2 to 3 s each on 4 vCPUs, summing to 85 s.", "Its runs, timed or not, include those on the perfect crystal, and the semilocal search for the defect's structures."]}}